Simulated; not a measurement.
{"formula": "Sr2MgIr3Sn4", "space_group": "P-4m2", "property": "relaxed structure and formation energy", "method": {"name": "r²SCAN", "program": "dft", "known_error": "On alloys and other crystals with few anions or none in our tests, it missed measured formation enthalpies by 0.05 eV per atom and volumes by 1.5% on average. Its competing phases and elements may have used any of our builds. Put on one zero, their energies agreed within 0.13 meV per atom in nine of ten, but about one magnetic run in fifty ended in another state."}, "notes": ["A learned potential took the relaxation's first steps, and DFT finished it. No distortion of lower symmetry was looked for, except any that an order of spins or orbitals brings, so the crystal may be unstable against one.", "The values with spin–orbit coupling rest on a further run, with no atom moved. All the others leave it out.", "The hull is built from a list of measured and predicted phases of these elements, in the same method. Most of those were relaxed by a learned potential and then loosely by DFT, which in a few left the potential's cell as it was.", "In our tests the cohesive energies of 22 transition metals missed by 0.4 eV per atom on average, and a compound carries its elements' errors in proportion.", "The states at the Fermi level are averaged over about 0.1 eV.", "A label such as Ir1 counts that element's sites, in the structure's order.", "The formation energy is relative to fcc Sr (ferromagnetic in r²SCAN, unlike the real metal; the moments lower that metal by about 8 meV per Sr atom), hcp Mg, fcc Ir and grey Sn.", "Our list of phases has no other structure of this formula, so none was compared.", "r²SCAN puts grey tin, the reference for Sn, about 0.1 eV per atom too far below white tin, the metal (against the real difference in Mehl et al., arXiv:2010.07168). So a metal's formation energy can be about 0.1 eV too high for each Sn atom, as our fit to measured intermetallics also finds, with a wide scatter. That changes its energy above the hull only where elemental Sn is a competing phase."], "structure": {"cell": {"a": 4.522, "c": 11.32}, "sites": [["Sr", "2g", 0, 0.5, 0.257], ["Mg", "1a", 0, 0, 0], ["Ir", "1b", 0.5, 0.5, 0], ["Ir", "2g", 0, 0.5, 0.6258], ["Sn", "1c", 0.5, 0.5, 0.5], ["Sn", "1d", 0, 0, 0.5], ["Sn", "2g", 0, 0.5, 0.8591]], "relaxed_in": "r²SCAN", "before_relaxation": {"source": "a calculated one from the Alexandria database", "space_group": "P-4m2", "cell": {"a": 4.562, "c": 11.366}, "sites": [["Sr", "2g", 0, 0.5, 0.2567], ["Mg", "1a", 0, 0, 0], ["Ir", "1b", 0.5, 0.5, 0], ["Ir", "2g", 0, 0.5, 0.6258], ["Sn", "1c", 0.5, 0.5, 0.5], ["Sn", "1d", 0, 0, 0.5], ["Sn", "2g", 0, 0.5, 0.8592]]}}, "values": {"formation_energy_eV_per_atom": -0.483, "energy_above_hull_meV_per_atom": 89, "cohesive_energy_eV_per_atom": 4.45, "band_gap_eV": 0.0, "states_at_fermi_level_per_eV_per_atom": 0.62, "unenhanced_sommerfeld_coefficient_mJ_per_K2_per_mol_of_atoms": 1.46, "density_g_per_cm3": 8.98, "volume_Å3_per_atom": 23.14, "magnetic_order": "none", "formation_energy_with_spin_orbit_eV_per_atom": -0.474, "band_gap_with_spin_orbit_eV": 0.0, "states_at_fermi_level_with_spin_orbit_per_eV_per_atom": 0.61, "dimensions_of_bonding": 3, "is_polar": false, "nearest_neighbours_Å": {"Ir–Sn": 2.64, "Mg–Sn": 2.77, "Sr–Sn": 3.46}, "neighbours": {"Sr": "8 Sn (4 at 3.46 and 4 at 3.56 Å), 6 Ir (4 at 3.46 and 2 at 3.68 Å) and 2 Mg at 3.68 Å", "Mg": "4 Sn at 2.77 Å, 4 Ir at 3.20 Å and 4 Sr at 3.68 Å", "Ir1": "4 Sn at 2.77 Å, 4 Mg at 3.20 Å and 4 Sr at 3.68 Å", "Ir2": "5 Sn (1 at 2.64 and 4 at 2.67 Å) and 4 Sr at 3.46 Å", "Sn1 and Sn2": "4 Ir at 2.67 Å, 4 Sn at 3.20 Å and 4 Sr at 3.56 Å [distorted cuboctahedron]", "Sn3": "3 Ir (1 at 2.64 and 2 at 2.77 Å), 2 Mg at 2.77 Å and 4 Sr at 3.46 Å"}, "lowest_mixture_of_other_formulas": [{"formula": "SrIrSn2", "space_group": "Cmcm", "share_of_atoms": 0.6, "formation_energy_eV_per_atom": -0.606, "structure_is_by_analogy": true}, {"formula": "Mg2Ir3Sn", "space_group": "P-3m1", "share_of_atoms": 0.3, "formation_energy_eV_per_atom": -0.427, "structure_is_by_analogy": true}, {"formula": "SrSn", "space_group": "Cmcm", "share_of_atoms": 0.1, "formation_energy_eV_per_atom": -0.795, "structure_is_from": "the Materials Project"}], "energy_above_that_mixture_meV_per_atom": 89}, "notes_on_the_results": {"notes": ["No lower state came from starting with parallel or opposed spins."]}, "run_times": {"relaxation_and_ground_state": ["The learned potential PET-MAD, first guess at the structure, which DFT may not use (10 atoms): 18 s on 4 vCPUs (AMD EPYC).", "r²SCAN single point, 8 runs: from 13 s (10 atoms, 128 k-points, light settings) to 91 s (20 atoms, 64 k-points, spin-polarised, light settings) on 4 vCPUs (Intel Xeon), summing to 5.6 min.", "r²SCAN single point (20 atoms, 64 k-points, spin-polarised, light settings): 20 s on 16 vCPUs (AMD EPYC).", "r²SCAN relaxation (10 atoms, 192 k-points, 5 steps): 9 s on 16 vCPUs (AMD EPYC).", "r²SCAN single point with band energies (10 atoms, 196 k-points, bands at 111 k-points): 27 s on 16 vCPUs (Intel Xeon).", "r²SCAN single point with density of states (10 atoms, 147 k-points, 1,176-point k-mesh for the density of states): 12 s on 16 vCPUs (Intel Xeon).", "r²SCAN+SOC single point with density of states (10 atoms, 147 k-points, 1,176-point k-mesh for the density of states): 42 s on 16 vCPUs (AMD EPYC).", "Together these used 53 vCPU-minutes."]}}